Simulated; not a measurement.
{"material": "amorphous Zn₀.₆Hf₀.₄O₁.₄ on GaN", "family": "amorphous insulators on GaN and silicon carbide", "design": {"channel": "GaN", "host": "Zn", "guest": "Hf", "share": 0.4, "nitrogen": 0}, "what": "one periodic stack of amorphous Zn₀.₆Hf₀.₄O₁.₄ and GaN(0001), with two interfaces", "formula": "Ga120Hf20Zn30H18N120O79", "method": "Quenched from the melt with the learned potential PET-MAD, and partly relaxed in r²SCAN with the channel's inner planes held. The barriers use this stack's line-up, HSE06 edges for the channel, and dielectric-dependent PBE0 edges for the vibrating glass. The channel is two mirrored halves, whose backs are capped with hydrogen and face each other across a gap.", "check_against_measurements": {"summary": "Barriers for holes were compared with 18 photoemission values from three groups, mostly of simple oxides on GaN. A change of insulator within one group's values was 0.63 eV off, against 1.03 eV for predicting no change, but among the metal oxides alone it was hardly better than predicting no change. Barriers for electrons failed the same check (1.6 eV off, no better than no change), and oxynitrides, the interface's own dipole and the other properties are unchecked.", "properties": {"barrier for holes": {"bar": "missed, with an error in a change of 0.63 eV, where 0.5 was allowed and predicting no change gives 1.03", "least_change_taken_as_resolved": "0.65 eV"}}, "failed": {"barrier for electrons": "an error in a change of 1.63 eV, against a bar of 0.50 and 1.60 for predicting no change"}}, "known_limit": "Against 12 measured cases on GaN and SiC, ten of this method's conduction edges were within about 0.8 eV, as often high as low. MgO's was about 3 eV too low, and that of an oxide of Al and Ti 1.5 eV too high. So a change in the barrier for electrons between insulators was no better than predicting none.", "caveats": ["By our own rule, a cell is partly crystallised if its cations' strongest Bragg peak is over half a perfect crystal's. Glassy ones have 0.15 to 0.4 of it, and some lie between.", "The hybrid's gaps of these glasses can miss those of real films by about 2 eV either way. Silica's is 9.9 eV against a measured 8.9 (Afanas'ev and Stesmans, 2000), and MgO's barriers on GaN are 2.3 eV for holes and 0.1 for electrons, against a measured 1.2 and 2.8 (Supardan and colleagues, 2019)."], "against_photoemission": "This very pair wasn't compared. In the check's ZnO on GaN, the barrier for holes is 0.71 eV below one group's measured value. This design may miss by another amount.", "quench_ps": 13.8, "partly_crystallised": false, "strongest_bragg_peak_of_the_cations": 0.431, "barriers_ev": {"electrons": 0.494, "holes": 0.968}, "r2scan_gap_at_one_k_point_ev": 2.427, "largest_force_left_ev_angstrom": 0.607, "structure_from_learned_potential": {"lattice_angstrom": [[9.567, 5.524, 0.0], [-9.567, 5.524, 0.0], [0.0, 0.0, 46.652]], "sites_fractional": [["Ga", 0.0009, 0.4945, 0.5997], ["Ga", 0.1686, 0.8332, 0.6003], ["Ga", 0.0003, 0.9981, 0.6011], ["Ga", 0.1713, 0.3324, 0.6014], ["Ga", 0.3339, 0.6624, 0.6008], ["Ga", 0.3344, 0.1668, 0.602], ["Ga", 0.5033, 0.4998, 0.6014], ["Ga", 0.6691, 0.8313, 0.6015], ["Ga", 0.5001, 0.9995, 0.6008], ["Ga", 0.6653, 0.3288, 0.6014], ["Ga", 0.8369, 0.6666, 0.6001], ["Ga", 0.832, 0.1624, 0.6008], ["N", 0.1678, 0.6641, 0.5875], ["N", 0.3348, 0.0008, 0.5875], ["N", 0.1678, 0.1652, 0.5877], ["N", 0.3366, 0.4985, 0.5874], ["N", 0.5007, 0.8314, 0.5883], ["N", 0.5013, 0.333, 0.588], ["N", 0.6688, 0.6654, 0.5874], ["N", 0.833, 0.9972, 0.5874], ["N", 0.6668, 0.1646, 0.5872], ["N", 0.8334, 0.4964, 0.5878], ["N", 0.0021, 0.8325, 0.587], ["N", 0.0018, 0.328, 0.5876], ["Ga", 0.167, 0.6666, 0.5456], ["Ga", 0.3337, 0.0006, 0.5457], ["Ga", 0.167, 0.1665, 0.546], ["Ga", 0.3338, 0.4996, 0.5456], ["Ga", 0.5003, 0.8332, 0.546], ["Ga", 0.5, 0.3332, 0.546], ["Ga", 0.6667, 0.6665, 0.5457], ["Ga", 0.8333, 0.9995, 0.5457], ["Ga", 0.6667, 0.1665, 0.5456], ["Ga", 0.833, 0.4994, 0.5457], ["Ga", 0.0003, 0.8335, 0.5454], ["Ga", 0.0004, 0.3322, 0.5457], ["N", 0.0, 0.5, 0.532], ["N", 0.1667, 0.8333, 0.532], ["N", 0.0, 0.0, 0.532], ["N", 0.1667, 0.3333, 0.532], ["N", 0.3333, 0.6667, 0.532], ["N", 0.3333, 0.1667, 0.532], ["N", 0.5, 0.5, 0.532], ["N", 0.6667, 0.8333, 0.532], ["N", 0.5, 0.0, 0.532], ["N", 0.6667, 0.3333, 0.532], ["N", 0.8333, 0.6667, 0.532], ["N", 0.8333, 0.1667, 0.532], ["Ga", 0.0, 0.5, 0.4901], ["Ga", 0.1667, 0.8333, 0.4901], ["Ga", 0.0, 0.0, 0.4901], ["Ga", 0.1667, 0.3333, 0.4901], ["Ga", 0.3333, 0.6667, 0.4901], ["Ga", 0.3333, 0.1667, 0.4901], ["Ga", 0.5, 0.5, 0.4901], ["Ga", 0.6667, 0.8333, 0.4901], ["Ga", 0.5, 0.0, 0.4901], ["Ga", 0.6667, 0.3333, 0.4901], ["Ga", 0.8333, 0.6667, 0.4901], ["Ga", 0.8333, 0.1667, 0.4901], ["N", 0.1667, 0.6667, 0.4764], ["N", 0.3333, 1.0, 0.4764], ["N", 0.1667, 0.1667, 0.4764], ["N", 0.3333, 0.5, 0.4764], ["N", 0.5, 0.8333, 0.4764], ["N", 0.5, 0.3333, 0.4764], ["N", 0.6667, 0.6667, 0.4764], ["N", 0.8333, 1.0, 0.4764], ["N", 0.6667, 0.1667, 0.4764], ["N", 0.8333, 0.5, 0.4764], ["N", 0.0, 0.8333, 0.4764], ["N", 1.0, 0.3333, 0.4764], ["Ga", 0.1667, 0.6667, 0.4344], ["Ga", 0.3333, 1.0, 0.4344], ["Ga", 0.1667, 0.1667, 0.4344], ["Ga", 0.3333, 0.5, 0.4344], ["Ga", 0.5, 0.8333, 0.4344], ["Ga", 0.5, 0.3333, 0.4344], ["Ga", 0.6667, 0.6667, 0.4344], ["Ga", 0.8333, 1.0, 0.4344], ["Ga", 0.6667, 0.1667, 0.4344], ["Ga", 0.8333, 0.5, 0.4344], ["Ga", 0.0, 0.8333, 0.4344], ["Ga", 1.0, 0.3333, 0.4344], ["N", 0.0, 0.5, 0.4207], ["N", 0.1667, 0.8333, 0.4207], ["N", 0.0, 0.0, 0.4207], ["N", 0.1667, 0.3333, 0.4207], ["N", 0.3333, 0.6667, 0.4207], ["N", 0.3333, 0.1667, 0.4207], ["N", 0.5, 0.5, 0.4207], ["N", 0.6667, 0.8333, 0.4207], ["N", 0.5, 0.0, 0.4207], ["N", 0.6667, 0.3333, 0.4207], ["N", 0.8333, 0.6667, 0.4207], ["N", 0.8333, 0.1667, 0.4207], ["Ga", 0.0, 0.5, 0.3787], ["Ga", 0.1667, 0.8333, 0.3787], ["Ga", 0.0, 0.0, 0.3787], ["Ga", 0.1667, 0.3333, 0.3787], ["Ga", 0.3333, 0.6667, 0.3787], ["Ga", 0.3333, 0.1667, 0.3787], ["Ga", 0.5, 0.5, 0.3787], ["Ga", 0.6667, 0.8333, 0.3787], ["Ga", 0.5, 0.0, 0.3787], ["Ga", 0.6667, 0.3333, 0.3787], ["Ga", 0.8333, 0.6667, 0.3787], ["Ga", 0.8333, 0.1667, 0.3787], ["N", 0.1667, 0.6667, 0.365], ["N", 0.3333, 1.0, 0.365], ["N", 0.1667, 0.1667, 0.365], ["N", 0.3333, 0.5, 0.365], ["N", 0.5, 0.8333, 0.365], ["N", 0.5, 0.3333, 0.365], ["N", 0.6667, 0.6667, 0.365], ["N", 0.8333, 1.0, 0.365], ["N", 0.6667, 0.1667, 0.365], ["N", 0.8333, 0.5, 0.365], ["N", 0.0, 0.8333, 0.365], ["N", 1.0, 0.3333, 0.365], ["H", 0.3333, 1.0, 0.3432], ["H", 0.1667, 0.1667, 0.3432], ["H", 0.3333, 0.5, 0.3432], ["H", 0.5, 0.8333, 0.3432], ["H", 0.6667, 0.6667, 0.3432], ["H", 0.6667, 0.1667, 0.3432], ["H", 0.8333, 0.5, 0.3432], ["H", 0.0, 0.8333, 0.3432], ["H", 1.0, 0.3333, 0.3432], ["Ga", 0.9989, 0.5066, 0.0013], ["Ga", 0.1634, 0.8384, 0.9976], ["Ga", 0.9929, 0.0032, 0.9987], ["Ga", 0.1626, 0.3337, 0.0021], ["Ga", 0.3307, 0.671, 0.0008], ["Ga", 0.3314, 0.1691, 0.997], ["Ga", 0.496, 0.502, 0.9997], ["Ga", 0.6619, 0.8354, 0.0001], ["Ga", 0.4984, 0.005, 0.0006], ["Ga", 0.6656, 0.3368, 0.0009], ["Ga", 0.8292, 0.6715, 0.0018], ["Ga", 0.8281, 0.1681, 0.0007], ["N", 0.1656, 0.6733, 0.0135], ["N", 0.3302, 0.0029, 0.0128], ["N", 0.1639, 0.1667, 0.013], ["N", 0.3308, 0.5031, 0.014], ["N", 0.4968, 0.8367, 0.014], ["N", 0.4973, 0.3363, 0.013], ["N", 0.6606, 0.6684, 0.0141], ["N", 0.8272, 0.0014, 0.0139], ["N", 0.6638, 0.1704, 0.0145], ["N", 0.8311, 0.5044, 0.0144], ["N", 0.9978, 0.838, 0.0133], ["N", 0.9959, 0.3362, 0.0141], ["Ga", 0.1669, 0.6683, 0.0555], ["Ga", 0.3326, 0.0004, 0.0548], ["Ga", 0.1667, 0.1659, 0.0551], ["Ga", 0.3336, 0.5007, 0.0558], ["Ga", 0.5, 0.834, 0.0557], ["Ga", 0.4991, 0.3332, 0.0551], ["Ga", 0.6656, 0.6668, 0.0558], ["Ga", 0.8329, 1.0, 0.0556], ["Ga", 0.6664, 0.167, 0.056], ["Ga", 0.8329, 0.5003, 0.056], ["Ga", 0.0006, 0.8345, 0.0552], ["Ga", 0.9992, 0.3335, 0.0559], ["N", 0.0, 0.5, 0.0694], ["N", 0.1667, 0.8333, 0.0694], ["N", 0.0, 0.0, 0.0694], ["N", 0.1667, 0.3333, 0.0694], ["N", 0.3333, 0.6667, 0.0694], ["N", 0.3333, 0.1667, 0.0694], ["N", 0.5, 0.5, 0.0694], ["N", 0.6667, 0.8333, 0.0694], ["N", 0.5, 0.0, 0.0694], ["N", 0.6667, 0.3333, 0.0694], ["N", 0.8333, 0.6667, 0.0694], ["N", 0.8333, 0.1667, 0.0694], ["Ga", 0.0, 0.5, 0.1113], ["Ga", 0.1667, 0.8333, 0.1113], ["Ga", 0.0, 0.0, 0.1113], ["Ga", 0.1667, 0.3333, 0.1113], ["Ga", 0.3333, 0.6667, 0.1113], ["Ga", 0.3333, 0.1667, 0.1113], ["Ga", 0.5, 0.5, 0.1113], ["Ga", 0.6667, 0.8333, 0.1113], ["Ga", 0.5, 0.0, 0.1113], ["Ga", 0.6667, 0.3333, 0.1113], ["Ga", 0.8333, 0.6667, 0.1113], ["Ga", 0.8333, 0.1667, 0.1113], ["N", 0.1667, 0.6667, 0.1251], ["N", 0.3333, 1.0, 0.1251], ["N", 0.1667, 0.1667, 0.1251], ["N", 0.3333, 0.5, 0.1251], ["N", 0.5, 0.8333, 0.1251], ["N", 0.5, 0.3333, 0.1251], ["N", 0.6667, 0.6667, 0.1251], ["N", 0.8333, 1.0, 0.1251], ["N", 0.6667, 0.1667, 0.1251], ["N", 0.8333, 0.5, 0.1251], ["N", 0.0, 0.8333, 0.1251], ["N", 1.0, 0.3333, 0.1251], ["Ga", 0.1667, 0.6667, 0.167], ["Ga", 0.3333, 1.0, 0.167], ["Ga", 0.1667, 0.1667, 0.167], ["Ga", 0.3333, 0.5, 0.167], ["Ga", 0.5, 0.8333, 0.167], ["Ga", 0.5, 0.3333, 0.167], ["Ga", 0.6667, 0.6667, 0.167], ["Ga", 0.8333, 1.0, 0.167], ["Ga", 0.6667, 0.1667, 0.167], ["Ga", 0.8333, 0.5, 0.167], ["Ga", 0.0, 0.8333, 0.167], ["Ga", 1.0, 0.3333, 0.167], ["N", 0.0, 0.5, 0.1807], ["N", 0.1667, 0.8333, 0.1807], ["N", 0.0, 0.0, 0.1807], ["N", 0.1667, 0.3333, 0.1807], ["N", 0.3333, 0.6667, 0.1807], ["N", 0.3333, 0.1667, 0.1807], ["N", 0.5, 0.5, 0.1807], ["N", 0.6667, 0.8333, 0.1807], ["N", 0.5, 0.0, 0.1807], ["N", 0.6667, 0.3333, 0.1807], ["N", 0.8333, 0.6667, 0.1807], ["N", 0.8333, 0.1667, 0.1807], ["Ga", 0.0, 0.5, 0.2227], ["Ga", 0.1667, 0.8333, 0.2227], ["Ga", 0.0, 0.0, 0.2227], ["Ga", 0.1667, 0.3333, 0.2227], ["Ga", 0.3333, 0.6667, 0.2227], ["Ga", 0.3333, 0.1667, 0.2227], ["Ga", 0.5, 0.5, 0.2227], ["Ga", 0.6667, 0.8333, 0.2227], ["Ga", 0.5, 0.0, 0.2227], ["Ga", 0.6667, 0.3333, 0.2227], ["Ga", 0.8333, 0.6667, 0.2227], ["Ga", 0.8333, 0.1667, 0.2227], ["N", 0.1667, 0.6667, 0.2364], ["N", 0.3333, 1.0, 0.2364], ["N", 0.1667, 0.1667, 0.2364], ["N", 0.3333, 0.5, 0.2364], ["N", 0.5, 0.8333, 0.2364], ["N", 0.5, 0.3333, 0.2364], ["N", 0.6667, 0.6667, 0.2364], ["N", 0.8333, 1.0, 0.2364], ["N", 0.6667, 0.1667, 0.2364], ["N", 0.8333, 0.5, 0.2364], ["N", 0.0, 0.8333, 0.2364], ["N", 1.0, 0.3333, 0.2364], ["H", 0.3333, 1.0, 0.2583], ["H", 0.1667, 0.1667, 0.2583], ["H", 0.3333, 0.5, 0.2583], ["H", 0.5, 0.8333, 0.2583], ["H", 0.6667, 0.6667, 0.2583], ["H", 0.6667, 0.1667, 0.2583], ["H", 0.8333, 0.5, 0.2583], ["H", 0.0, 0.8333, 0.2583], ["H", 1.0, 0.3333, 0.2583], ["Zn", 0.8394, 0.4923, 0.6564], ["O", 0.1894, 0.346, 0.6413], ["Zn", 0.3222, 0.0333, 0.9282], ["O", 0.2211, 0.0447, 0.8053], ["Zn", 0.3321, 0.0036, 0.6621], ["O", 0.1579, 0.0415, 0.9086], ["O", 0.3089, 0.8122, 0.805], ["O", 0.6859, 0.9057, 0.813], ["O", 0.993, 0.5404, 0.8589], ["O", 0.5506, 0.7348, 0.8574], ["O", 0.9945, 0.5166, 0.9616], ["O", 0.1737, 0.8313, 0.6399], ["Hf", 0.3741, 0.5614, 0.8727], ["O", 0.512, 0.184, 0.9141], ["O", 0.807, 0.2435, 0.8653], ["Zn", 0.0666, 0.9421, 0.8347], ["Zn", 0.6331, 0.3719, 0.7765], ["Hf", 0.3079, 0.4985, 0.9384], ["O", 0.1734, 0.991, 0.6849], ["Hf", 0.4892, 0.8502, 0.9343], ["O", 0.8419, 0.8295, 0.6871], ["O", 0.6736, 0.3221, 0.741], ["O", 0.6659, 0.0057, 0.9162], ["O", 0.697, 0.3674, 0.8136], ["O", 0.8232, 0.3285, 0.6885], ["Hf", 0.8382, 0.5235, 0.9373], ["O", 0.8204, 0.1564, 0.6405], ["Hf", 0.8285, 0.4732, 0.7177], ["O", 0.1259, 0.3591, 0.8597], ["O", 0.8257, 0.1761, 0.9611], ["O", 0.8819, 0.765, 0.8455], ["O", 0.3724, 0.3542, 0.6908], ["Zn", 0.7151, 0.7686, 0.8354], ["Hf", 0.432, 0.4832, 0.8041], ["O", 0.1568, 0.8461, 0.9581], ["O", 0.0376, 0.9579, 0.7463], ["Zn", 0.9141, 0.7603, 0.8852], ["O", 0.0263, 0.635, 0.689], ["O", 0.6793, 0.3413, 0.9609], ["O", 0.0609, 0.098, 0.8529], ["Hf", 0.7219, 0.2106, 0.8287], ["O", 0.7075, 0.512, 0.6874], ["O", 0.5016, 0.0014, 0.6409], ["O", 0.3538, 0.6816, 0.7413], ["Hf", 0.9865, 0.3926, 0.8832], ["O", 0.4338, 0.6546, 0.7985], ["O", 0.005, 0.1728, 0.6828], ["Zn", 0.0152, 0.8404, 0.6624], ["O", 0.1653, 0.524, 0.9117], ["O", 0.4218, 0.4576, 0.8458], ["O", 0.2967, 0.6636, 0.8503], ["Hf", 0.6659, 0.1767, 0.9325], ["O", 0.3549, 0.7924, 0.6916], ["Hf", 0.1642, 0.1182, 0.7712], ["O", 0.6404, 0.8168, 0.9603], ["O", 0.48, 0.6649, 0.9131], ["Zn", 0.1586, 0.6623, 0.6559], ["O", 0.5104, 0.5104, 0.6418], ["Zn", 0.8152, 0.5796, 0.8204], ["Zn", 0.007, 0.6821, 0.7635], ["Hf", 0.1387, 0.693, 0.8349], ["O", 0.3114, 0.3853, 0.9032], ["O", 0.663, 0.6102, 0.8055], ["Zn", 0.1616, 0.7044, 0.9296], ["O", 0.9811, 0.6807, 0.9128], ["Zn", 0.3467, 0.8342, 0.7653], ["Zn", 0.1948, 0.965, 0.7238], ["O", 0.1605, 0.3543, 0.9626], ["Zn", 0.8469, 0.028, 0.9334], ["O", 0.2299, 0.3128, 0.8008], ["O", 0.5137, 0.9707, 0.7441], ["O", 0.6631, 0.3178, 0.6413], ["O", 0.4824, 0.5045, 0.9589], ["Hf", 0.18, 0.6403, 0.717], ["O", 0.5228, 0.0132, 0.961], ["Hf", 0.5236, 0.8249, 0.7198], ["Zn", 0.9974, 0.3205, 0.6597], ["Zn", 0.5029, 0.3333, 0.9379], ["O", 0.5041, 0.1523, 0.6888], ["O", 0.0012, 0.4833, 0.6396], ["O", 0.1824, 0.8708, 0.8511], ["Zn", 0.51, 0.136, 0.7312], ["O", 0.9962, 0.9927, 0.6402], ["Zn", 0.3831, 0.3297, 0.7317], ["Hf", 0.6689, 0.1546, 0.6689], ["O", 0.0016, 0.5161, 0.7402], ["Hf", 0.6827, 0.6632, 0.6674], ["O", 0.5198, 0.6626, 0.6897], ["O", 0.9641, 0.9967, 0.9601], ["Hf", 0.6665, 0.6816, 0.9339], ["O", 0.8284, 0.6396, 0.7435], ["O", 0.8456, 0.3591, 0.9168], ["O", 0.6531, 0.9799, 0.6883], ["Hf", 0.142, 0.1949, 0.8914], ["O", 0.3376, 0.6763, 0.9603], ["O", 0.3404, 0.1366, 0.7456], ["Zn", 0.8712, 0.8321, 0.7272], ["O", 0.3466, 0.1799, 0.9581], ["O", 0.1821, 0.8008, 0.7423], ["Hf", 0.3415, 0.4938, 0.6687], ["Hf", 0.4829, 0.8143, 0.8253], ["O", 0.8395, 0.6652, 0.64], ["O", 0.8045, 0.6601, 0.9622], ["Zn", 0.159, 0.1453, 0.663], ["Zn", 0.4987, 0.3121, 0.6664], ["O", 0.998, 0.6526, 0.8032], ["Zn", 0.7959, 0.9477, 0.7796], ["O", 0.9815, 0.0641, 0.7934], ["O", 0.1924, 0.2777, 0.745], ["O", 0.6661, 0.5116, 0.9172], ["Zn", 0.9911, 0.3408, 0.9465], ["O", 0.3376, 0.8617, 0.9155], ["O", 0.3356, 0.1717, 0.6415], ["O", 0.3302, 0.6516, 0.6412], ["O", 0.6665, 0.8204, 0.6414], ["O", 0.9916, 0.2097, 0.9099], ["Zn", 0.8424, 0.9965, 0.6652], ["Zn", 0.6681, 0.6424, 0.7634], ["Zn", 0.3439, 0.9995, 0.8236], ["Zn", 0.1, 0.2835, 0.7138], ["O", 0.5309, 0.0324, 0.8289], ["O", 0.504, 0.4396, 0.7648], ["O", 0.6971, 0.8235, 0.7469], ["Zn", 0.4953, 0.8301, 0.6577], ["Hf", 0.0532, 0.2287, 0.8231], ["O", 0.8245, 0.83, 0.9117], ["Zn", 0.0352, 0.9013, 0.9383], ["O", 0.1837, 0.4763, 0.6944], ["O", 0.8895, 0.24, 0.809]]}, "structure_after_r2scan": {"lattice_angstrom": [[9.567, 5.524, 0.0], [-9.567, 5.524, 0.0], [0.0, 0.0, 46.652]], "sites_fractional": [["Ga", 0.0012, 0.4958, 0.6002], ["Ga", 0.1695, 0.8352, 0.6006], ["Ga", 0.0009, 0.9992, 0.602], ["Ga", 0.1717, 0.3338, 0.6019], ["Ga", 0.3348, 0.6641, 0.6011], ["Ga", 0.3349, 0.168, 0.6025], ["Ga", 0.5037, 0.5013, 0.602], ["Ga", 0.6697, 0.8326, 0.6022], ["Ga", 0.5011, 0.0011, 0.6013], ["Ga", 0.6659, 0.3303, 0.6018], ["Ga", 0.8372, 0.6681, 0.6008], ["Ga", 0.8326, 0.1638, 0.6014], ["N", 0.1684, 0.6655, 0.5877], ["N", 0.3361, 0.0024, 0.5876], ["N", 0.1681, 0.1664, 0.5881], ["N", 0.3372, 0.4999, 0.5876], ["N", 0.5016, 0.833, 0.5885], ["N", 0.5018, 0.3345, 0.5883], ["N", 0.6691, 0.6666, 0.5878], ["N", 0.834, 0.9987, 0.5879], ["N", 0.6678, 0.1661, 0.5875], ["N", 0.834, 0.4981, 0.588], ["N", 0.0024, 0.834, 0.5873], ["N", 0.0023, 0.3294, 0.5879], ["Ga", 0.1671, 0.6667, 0.5458], ["Ga", 0.3339, 0.0009, 0.5459], ["Ga", 0.1669, 0.1666, 0.5463], ["Ga", 0.3339, 0.4998, 0.5459], ["Ga", 0.5005, 0.8335, 0.5462], ["Ga", 0.5001, 0.3335, 0.5462], ["Ga", 0.6668, 0.6667, 0.546], ["Ga", 0.8335, 0.9997, 0.5461], ["Ga", 0.6669, 0.1667, 0.5458], ["Ga", 0.833, 0.4996, 0.546], ["Ga", 0.0003, 0.8338, 0.5457], ["Ga", 0.0004, 0.3323, 0.5459], ["N", 0.0, 0.5, 0.532], ["N", 0.1667, 0.8333, 0.532], ["N", 0.0, 0.0, 0.532], ["N", 0.1667, 0.3333, 0.532], ["N", 0.3333, 0.6667, 0.532], ["N", 0.3333, 0.1667, 0.532], ["N", 0.5, 0.5, 0.532], ["N", 0.6667, 0.8333, 0.532], ["N", 0.5, 0.0, 0.532], ["N", 0.6667, 0.3333, 0.532], ["N", 0.8333, 0.6667, 0.532], ["N", 0.8333, 0.1667, 0.532], ["Ga", 0.0, 0.5, 0.4901], ["Ga", 0.1667, 0.8333, 0.4901], ["Ga", 0.0, 0.0, 0.4901], ["Ga", 0.1667, 0.3333, 0.4901], ["Ga", 0.3333, 0.6667, 0.4901], ["Ga", 0.3333, 0.1667, 0.4901], ["Ga", 0.5, 0.5, 0.4901], ["Ga", 0.6667, 0.8333, 0.4901], ["Ga", 0.5, 0.0, 0.4901], ["Ga", 0.6667, 0.3333, 0.4901], ["Ga", 0.8333, 0.6667, 0.4901], ["Ga", 0.8333, 0.1667, 0.4901], ["N", 0.1667, 0.6667, 0.4764], ["N", 0.3333, 1.0, 0.4764], ["N", 0.1667, 0.1667, 0.4764], ["N", 0.3333, 0.5, 0.4764], ["N", 0.5, 0.8333, 0.4764], ["N", 0.5, 0.3333, 0.4764], ["N", 0.6667, 0.6667, 0.4764], ["N", 0.8333, 1.0, 0.4764], ["N", 0.6667, 0.1667, 0.4764], ["N", 0.8333, 0.5, 0.4764], ["N", 0.0, 0.8333, 0.4764], ["N", 1.0, 0.3333, 0.4764], ["Ga", 0.1667, 0.6667, 0.4344], ["Ga", 0.3333, 1.0, 0.4344], ["Ga", 0.1667, 0.1667, 0.4344], ["Ga", 0.3333, 0.5, 0.4344], ["Ga", 0.5, 0.8333, 0.4344], ["Ga", 0.5, 0.3333, 0.4344], ["Ga", 0.6667, 0.6667, 0.4344], ["Ga", 0.8333, 1.0, 0.4344], ["Ga", 0.6667, 0.1667, 0.4344], ["Ga", 0.8333, 0.5, 0.4344], ["Ga", 0.0, 0.8333, 0.4344], ["Ga", 1.0, 0.3333, 0.4344], ["N", 0.0, 0.5, 0.4207], ["N", 0.1667, 0.8333, 0.4207], ["N", 0.0, 0.0, 0.4207], ["N", 0.1667, 0.3333, 0.4207], ["N", 0.3333, 0.6667, 0.4207], ["N", 0.3333, 0.1667, 0.4207], ["N", 0.5, 0.5, 0.4207], ["N", 0.6667, 0.8333, 0.4207], ["N", 0.5, 0.0, 0.4207], ["N", 0.6667, 0.3333, 0.4207], ["N", 0.8333, 0.6667, 0.4207], ["N", 0.8333, 0.1667, 0.4207], ["Ga", 0.0, 0.5, 0.3787], ["Ga", 0.1667, 0.8333, 0.3787], ["Ga", 0.0, 0.0, 0.3787], ["Ga", 0.1667, 0.3333, 0.3787], ["Ga", 0.3333, 0.6667, 0.3787], ["Ga", 0.3333, 0.1667, 0.3787], ["Ga", 0.5, 0.5, 0.3787], ["Ga", 0.6667, 0.8333, 0.3787], ["Ga", 0.5, 0.0, 0.3787], ["Ga", 0.6667, 0.3333, 0.3787], ["Ga", 0.8333, 0.6667, 0.3787], ["Ga", 0.8333, 0.1667, 0.3787], ["N", 0.1667, 0.6667, 0.365], ["N", 0.3333, 1.0, 0.365], ["N", 0.1667, 0.1667, 0.365], ["N", 0.3333, 0.5, 0.365], ["N", 0.5, 0.8333, 0.365], ["N", 0.5, 0.3333, 0.365], ["N", 0.6667, 0.6667, 0.365], ["N", 0.8333, 1.0, 0.365], ["N", 0.6667, 0.1667, 0.365], ["N", 0.8333, 0.5, 0.365], ["N", 0.0, 0.8333, 0.365], ["N", 1.0, 0.3333, 0.365], ["H", 0.3333, 1.0, 0.3432], ["H", 0.1667, 0.1667, 0.3432], ["H", 0.3333, 0.5, 0.3432], ["H", 0.5, 0.8333, 0.3432], ["H", 0.6667, 0.6667, 0.3432], ["H", 0.6667, 0.1667, 0.3432], ["H", 0.8333, 0.5, 0.3432], ["H", 0.0, 0.8333, 0.3432], ["H", 1.0, 0.3333, 0.3432], ["Ga", 0.9991, 0.5027, 0.0003], ["Ga", 0.1636, 0.8358, 0.9976], ["Ga", 0.9938, 0.0012, 0.999], ["Ga", 0.1637, 0.3317, 0.0024], ["Ga", 0.3317, 0.6687, 0.0008], ["Ga", 0.3332, 0.1673, 0.997], ["Ga", 0.4976, 0.4999, 0.0001], ["Ga", 0.6631, 0.8328, 0.9999], ["Ga", 0.499, 0.0016, 0.0005], ["Ga", 0.6665, 0.334, 0.0004], ["Ga", 0.8303, 0.6678, 0.0012], ["Ga", 0.8286, 0.1657, 0.0007], ["N", 0.1654, 0.67, 0.0131], ["N", 0.331, 0.0003, 0.0126], ["N", 0.1655, 0.1648, 0.013], ["N", 0.3321, 0.5014, 0.0141], ["N", 0.4981, 0.8342, 0.0139], ["N", 0.499, 0.3342, 0.013], ["N", 0.6629, 0.6667, 0.0139], ["N", 0.8278, 0.9993, 0.014], ["N", 0.6641, 0.1678, 0.0143], ["N", 0.8323, 0.5014, 0.0141], ["N", 0.9978, 0.8352, 0.0131], ["N", 0.9965, 0.334, 0.014], ["Ga", 0.1666, 0.6678, 0.0552], ["Ga", 0.3327, 0.0001, 0.0547], ["Ga", 0.1669, 0.1656, 0.0551], ["Ga", 0.3338, 0.5006, 0.0559], ["Ga", 0.5002, 0.8338, 0.0556], ["Ga", 0.4994, 0.333, 0.0551], ["Ga", 0.6661, 0.6667, 0.0557], ["Ga", 0.8328, 0.9997, 0.0556], ["Ga", 0.6663, 0.1668, 0.0558], ["Ga", 0.8331, 0.5, 0.0557], ["Ga", 0.0004, 0.834, 0.0551], ["Ga", 0.9992, 0.3335, 0.0558], ["N", 0.0, 0.5, 0.0694], ["N", 0.1667, 0.8333, 0.0694], ["N", 0.0, 0.0, 0.0694], ["N", 0.1667, 0.3333, 0.0694], ["N", 0.3333, 0.6667, 0.0694], ["N", 0.3333, 0.1667, 0.0694], ["N", 0.5, 0.5, 0.0694], ["N", 0.6667, 0.8333, 0.0694], ["N", 0.5, 0.0, 0.0694], ["N", 0.6667, 0.3333, 0.0694], ["N", 0.8333, 0.6667, 0.0694], ["N", 0.8333, 0.1667, 0.0694], ["Ga", 0.0, 0.5, 0.1113], ["Ga", 0.1667, 0.8333, 0.1113], ["Ga", 0.0, 0.0, 0.1113], ["Ga", 0.1667, 0.3333, 0.1113], ["Ga", 0.3333, 0.6667, 0.1113], ["Ga", 0.3333, 0.1667, 0.1113], ["Ga", 0.5, 0.5, 0.1113], ["Ga", 0.6667, 0.8333, 0.1113], ["Ga", 0.5, 0.0, 0.1113], ["Ga", 0.6667, 0.3333, 0.1113], ["Ga", 0.8333, 0.6667, 0.1113], ["Ga", 0.8333, 0.1667, 0.1113], ["N", 0.1667, 0.6667, 0.1251], ["N", 0.3333, 1.0, 0.1251], ["N", 0.1667, 0.1667, 0.1251], ["N", 0.3333, 0.5, 0.1251], ["N", 0.5, 0.8333, 0.1251], ["N", 0.5, 0.3333, 0.1251], ["N", 0.6667, 0.6667, 0.1251], ["N", 0.8333, 1.0, 0.1251], ["N", 0.6667, 0.1667, 0.1251], ["N", 0.8333, 0.5, 0.1251], ["N", 0.0, 0.8333, 0.1251], ["N", 1.0, 0.3333, 0.1251], ["Ga", 0.1667, 0.6667, 0.167], ["Ga", 0.3333, 1.0, 0.167], ["Ga", 0.1667, 0.1667, 0.167], ["Ga", 0.3333, 0.5, 0.167], ["Ga", 0.5, 0.8333, 0.167], ["Ga", 0.5, 0.3333, 0.167], ["Ga", 0.6667, 0.6667, 0.167], ["Ga", 0.8333, 1.0, 0.167], ["Ga", 0.6667, 0.1667, 0.167], ["Ga", 0.8333, 0.5, 0.167], ["Ga", 0.0, 0.8333, 0.167], ["Ga", 1.0, 0.3333, 0.167], ["N", 0.0, 0.5, 0.1807], ["N", 0.1667, 0.8333, 0.1807], ["N", 0.0, 0.0, 0.1807], ["N", 0.1667, 0.3333, 0.1807], ["N", 0.3333, 0.6667, 0.1807], ["N", 0.3333, 0.1667, 0.1807], ["N", 0.5, 0.5, 0.1807], ["N", 0.6667, 0.8333, 0.1807], ["N", 0.5, 0.0, 0.1807], ["N", 0.6667, 0.3333, 0.1807], ["N", 0.8333, 0.6667, 0.1807], ["N", 0.8333, 0.1667, 0.1807], ["Ga", 0.0, 0.5, 0.2227], ["Ga", 0.1667, 0.8333, 0.2227], ["Ga", 0.0, 0.0, 0.2227], ["Ga", 0.1667, 0.3333, 0.2227], ["Ga", 0.3333, 0.6667, 0.2227], ["Ga", 0.3333, 0.1667, 0.2227], ["Ga", 0.5, 0.5, 0.2227], ["Ga", 0.6667, 0.8333, 0.2227], ["Ga", 0.5, 0.0, 0.2227], ["Ga", 0.6667, 0.3333, 0.2227], ["Ga", 0.8333, 0.6667, 0.2227], ["Ga", 0.8333, 0.1667, 0.2227], ["N", 0.1667, 0.6667, 0.2364], ["N", 0.3333, 1.0, 0.2364], ["N", 0.1667, 0.1667, 0.2364], ["N", 0.3333, 0.5, 0.2364], ["N", 0.5, 0.8333, 0.2364], ["N", 0.5, 0.3333, 0.2364], ["N", 0.6667, 0.6667, 0.2364], ["N", 0.8333, 1.0, 0.2364], ["N", 0.6667, 0.1667, 0.2364], ["N", 0.8333, 0.5, 0.2364], ["N", 0.0, 0.8333, 0.2364], ["N", 1.0, 0.3333, 0.2364], ["H", 0.3333, 1.0, 0.2583], ["H", 0.1667, 0.1667, 0.2583], ["H", 0.3333, 0.5, 0.2583], ["H", 0.5, 0.8333, 0.2583], ["H", 0.6667, 0.6667, 0.2583], ["H", 0.6667, 0.1667, 0.2583], ["H", 0.8333, 0.5, 0.2583], ["H", 0.0, 0.8333, 0.2583], ["H", 1.0, 0.3333, 0.2583], ["Zn", 0.8415, 0.4956, 0.6575], ["O", 0.1902, 0.3497, 0.6418], ["Zn", 0.3206, 0.024, 0.9283], ["O", 0.2438, 0.0628, 0.8059], ["Zn", 0.3337, 0.0053, 0.6632], ["O", 0.1582, 0.0329, 0.9094], ["O", 0.3084, 0.8091, 0.806], ["O", 0.6754, 0.8805, 0.8139], ["O", 0.9922, 0.5322, 0.8582], ["O", 0.5429, 0.7192, 0.8585], ["O", 0.992, 0.5038, 0.9603], ["O", 0.1769, 0.8362, 0.64], ["Hf", 0.3647, 0.5445, 0.8727], ["O", 0.5105, 0.1727, 0.9137], ["O", 0.8689, 0.2365, 0.8532], ["Zn", 0.0579, 0.9412, 0.8316], ["Zn", 0.6272, 0.3777, 0.7777], ["Hf", 0.3124, 0.493, 0.939], ["O", 0.1746, 0.993, 0.6857], ["Hf", 0.4899, 0.841, 0.9335], ["O", 0.8424, 0.8316, 0.6886], ["O", 0.6702, 0.3224, 0.7424], ["O", 0.6665, 0.9986, 0.9157], ["O", 0.7087, 0.3566, 0.8122], ["O", 0.8228, 0.3334, 0.6894], ["Hf", 0.8364, 0.5109, 0.9357], ["O", 0.8223, 0.1606, 0.6413], ["Hf", 0.8206, 0.472, 0.7192], ["O", 0.1437, 0.3592, 0.8615], ["O", 0.8261, 0.1704, 0.961], ["O", 0.8768, 0.7516, 0.8455], ["O", 0.3682, 0.3541, 0.6911], ["Zn", 0.7038, 0.744, 0.8363], ["Hf", 0.4105, 0.4636, 0.804], ["O", 0.153, 0.8383, 0.9581], ["O", 0.0342, 0.9633, 0.7483], ["Zn", 0.928, 0.7601, 0.8843], ["O", 0.0324, 0.6491, 0.6882], ["O", 0.6823, 0.3328, 0.9605], ["O", 0.0554, 0.0903, 0.8554], ["Hf", 0.7231, 0.1916, 0.8238], ["O", 0.7064, 0.5142, 0.6882], ["O", 0.5043, 0.0049, 0.6414], ["O", 0.3534, 0.6865, 0.7415], ["Hf", 0.9985, 0.3933, 0.8827], ["O", 0.4193, 0.6375, 0.7998], ["O", 0.0079, 0.1777, 0.6839], ["Zn", 0.0171, 0.8378, 0.6642], ["O", 0.1702, 0.5166, 0.9107], ["O", 0.4183, 0.4451, 0.8456], ["O", 0.2913, 0.6578, 0.8517], ["Hf", 0.6639, 0.1676, 0.9328], ["O", 0.3565, 0.7997, 0.692], ["Hf", 0.1634, 0.1212, 0.7739], ["O", 0.6437, 0.8103, 0.9601], ["O", 0.4811, 0.6572, 0.9137], ["Zn", 0.1617, 0.6667, 0.6556], ["O", 0.511, 0.5131, 0.6425], ["Zn", 0.8149, 0.5703, 0.8208], ["Zn", 0.0035, 0.6825, 0.7636], ["Hf", 0.1381, 0.6927, 0.8348], ["O", 0.3179, 0.3756, 0.9049], ["O", 0.6528, 0.5876, 0.8061], ["Zn", 0.161, 0.6983, 0.9297], ["O", 0.9815, 0.6665, 0.9118], ["Zn", 0.3444, 0.8365, 0.7662], ["Zn", 0.1892, 0.9689, 0.725], ["O", 0.1637, 0.3501, 0.963], ["Zn", 0.8449, 0.0199, 0.9338], ["O", 0.2014, 0.3023, 0.8037], ["O", 0.5128, 0.9744, 0.7453], ["O", 0.6647, 0.3215, 0.6418], ["O", 0.4846, 0.5007, 0.9595], ["Hf", 0.1803, 0.6485, 0.7169], ["O", 0.5238, 0.0035, 0.961], ["Hf", 0.5267, 0.8305, 0.7212], ["Zn", 0.0003, 0.3243, 0.6605], ["Zn", 0.4991, 0.3253, 0.9357], ["O", 0.5052, 0.1561, 0.6893], ["O", 0.0025, 0.4861, 0.6401], ["O", 0.1707, 0.8684, 0.8503], ["Zn", 0.5057, 0.1373, 0.7318], ["O", 0.9976, 0.9938, 0.6413], ["Zn", 0.3761, 0.3261, 0.7318], ["Hf", 0.6701, 0.1582, 0.6695], ["O", 0.9999, 0.5204, 0.7396], ["Hf", 0.6843, 0.6678, 0.6683], ["O", 0.5197, 0.6663, 0.6904], ["O", 0.9639, 0.9927, 0.9606], ["Hf", 0.6686, 0.6735, 0.9336], ["O", 0.8217, 0.6405, 0.7449], ["O", 0.8384, 0.3444, 0.9128], ["O", 0.6552, 0.9847, 0.6896], ["Hf", 0.1451, 0.1882, 0.8926], ["O", 0.3389, 0.6713, 0.9604], ["O", 0.336, 0.1373, 0.7466], ["Zn", 0.8662, 0.836, 0.7293], ["O", 0.3517, 0.1749, 0.9582], ["O", 0.1803, 0.8047, 0.7433], ["Hf", 0.3413, 0.4978, 0.6693], ["Hf", 0.4773, 0.8005, 0.8267], ["O", 0.8394, 0.6677, 0.6407], ["O", 0.805, 0.6476, 0.9616], ["Zn", 0.1609, 0.1474, 0.6639], ["Zn", 0.4993, 0.316, 0.6666], ["O", 0.9979, 0.6472, 0.8031], ["Zn", 0.7983, 0.972, 0.7826], ["O", 0.9849, 0.035, 0.801], ["O", 0.1892, 0.2799, 0.7473], ["O", 0.6619, 0.5, 0.9169], ["Zn", 0.9934, 0.329, 0.9457], ["O", 0.3375, 0.8533, 0.9156], ["O", 0.3365, 0.1734, 0.642], ["O", 0.3326, 0.6549, 0.6416], ["O", 0.6687, 0.8242, 0.642], ["O", 0.9942, 0.2053, 0.9107], ["Zn", 0.8461, 0.9999, 0.6664], ["Zn", 0.6631, 0.6483, 0.7659], ["Zn", 0.3475, 0.9979, 0.8249], ["Zn", 0.1002, 0.2885, 0.7153], ["O", 0.5332, 0.023, 0.8307], ["O", 0.4927, 0.4339, 0.7653], ["O", 0.6942, 0.8292, 0.7489], ["Zn", 0.4973, 0.8339, 0.6588], ["Hf", 0.0239, 0.2094, 0.8273], ["O", 0.8334, 0.8206, 0.9127], ["Zn", 0.0292, 0.8925, 0.9384], ["O", 0.1837, 0.4808, 0.6952], ["O", 0.8496, 0.1693, 0.7985]]}, "definitions": "The barrier for holes is the channel's valence edge less the insulator's, and that for electrons is the insulator's conduction edge less the channel's. By our own rule, the glass's valence edge passes over one filled level for every 20 anions, which in oxides usually puts it 0.2 to 0.7 eV under the highest, and with nitrogen can put it further. Its conduction edge passes over up to as many empty levels that are spread over fewer than ten atoms.", "run_times": ["r²SCAN and HSE06 on the channel's crystal (4 atoms): 11 s on 16 vCPUs (Intel Xeon).", "melt, quench and vibrations of the glass with PET-MAD, 6 runs (120 atoms): 1,424 to 3,411 s each on 4 vCPUs (AMD EPYC, Intel Xeon).", "r²SCAN relaxation of the glass in the DFT code, 6 runs (120 atoms): 256 to 557 s each on 16 vCPUs (AMD EPYC, Intel Xeon).", "levels of the glass in the DFT code, once with HSE06 and twice with dielectric-dependent PBE0, 6 runs (120 atoms): 662 to 1,218 s each on 16 vCPUs (AMD EPYC, Intel Xeon).", "melt and quench of the insulator on the channel with PET-MAD, 10 runs (297 atoms): 763 to 1,888 s each on 16 vCPUs (AMD EPYC, Intel Xeon).", "r²SCAN relaxation of the stack in the DFT code, 10 runs (387 atoms): 514 to 1,544 s each on 16 vCPUs (AMD EPYC, Intel Xeon)."]}